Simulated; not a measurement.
{"property": "formation energy and charge levels of a defect in a 2D semiconductor or insulator", "host": "monolayer InSe (GaSe type)", "formula": "InSe", "defect": "an interstitial of Ti inside the layer", "symbol": "Ti_i", "series": ["Interstitials in monolayer InSe, with what is put in changing", "Monolayers with Ti as an interstitial, with the host changing"], "method": "Plane-wave PAW DFT in our DFT code, on a free-standing monolayer that repeats only in its plane, with no symmetry and no vibrations. r²SCAN+rVV10 made 114 rough relaxations in a cell of 36 sites at one k-point, from different sites, remade bonds, random moves and net spins, and from the lowest neutral shapes among 120 relaxations in the learned potential PET-MAD and in another. r²SCAN+rVV10 relaxed the lowest few at each charge in the main cell of 144 sites at Γ, and HSE06, which has no dispersion here, relaxed the lowest few of those, and each charge's shape at the next. r²SCAN+rVV10 also tried HSE06's lowest. rev-vdW-DF2 relaxed only r²SCAN+rVV10's lowest, or failing that HSE06's. Each of these three functionals has its own lattice, which is held. Forces were brought under 0.025 eV/Å. The charges from −2 to +2 were tried. The screened hybrid is a single point on HSE06's structure. It is r²SCAN with a share of exact exchange that follows the sheet's calculated screening, from 14% at short range to 100% at long range. Spin–orbit coupling is only in the values that name it, which are single points with any moment along the normal. Each listed charge's lowest state in the main cell was tested by our DFT code's search for lower electronic states. A charged cell is corrected to a lone defect by our own form of the dielectric-slab correction (after Komsa and others, Phys. Rev. X 4, 031044), with r²SCAN+rVV10's static polarisabilities and the far atoms' potentials.", "lab_check_and_known_error": "This kind missed its lab check for levels, sites and ionisation energies, and passed it for the type of doping. The levels were measured by tunnelling in Mo and W dichalcogenides on substrates, while these sheets are free, and are themselves uncertain by 0.1 to 0.35 eV. With spin–orbit shifts added, HSE06's one-electron levels missed 21 measured depths by 0.30 eV on average (14% of the gap, against a mark of 10%), mostly by being shallower, and ordered 87% of clearly different pairs rightly. Its charge transition levels missed 12 by 0.29 eV (15%), the screened hybrid's by 0.27 (14%), and both ordered only 55% rightly. HSE06 had the measured type of doping in 24 of 26 cases, and the site, shape or spin in 10 of 14, some of them measured on thicker crystals, and two hosts' ionisation energies missed by 3% on average. Before doubtful measurements were set aside those were 25 of 29, 10 of 15 and, for three hosts, 6%. No formation energy was checked against a measurement. In r²SCAN+rVV10, and mostly in Mo and W dichalcogenides, a cell about twice as large moved formation energies and levels by 0.02 eV on average (under 1% of the mean energy or gap), though a shallow carrier's can move by 0.2. In that functional VASP repeated 49 formation energies to 0.02 eV on average (0.7% of their mean size), and 99 levels to under 0.01 eV (0.3% of the gap). In 59 cases from across this kind, a search with three times the starts found an HSE06 state that was over 0.1 eV lower (4% of a typical gap) at 10 of 195 charges, by up to 0.85 eV, though at none in a Mo or W dichalcogenide.", "definitions": "A defect counts as named while its guests stay near their sites and no other atom leaves its own by most of a bond. Other defects of the same atoms, such as swaps, weren't searched in full. Charge transition levels are thermodynamic, between the lowest shapes and spins found at each charge, and include the weakly screened energy of charging a sheet in vacuum. Of the band gaps, only the screened hybrid's and G₀W₀'s have that energy too, so a level just beyond another method's edge (a negative depth) can be inside a free sheet's gap. The screened hybrid's depths can be a few tenths of an eV too large, as its gap is mostly wider than G₀W₀'s and lacks spin–orbit coupling. A substrate or a dielectric would narrow the gap, and make donors and acceptors shallower. A carrier spreads over the cell if its mean weight on the outer half of the atoms is over 60% of that on all. A charge that is only such a carrier isn't counted, and a method that doesn't hold a charge has no value for its levels. A defect that is positive at mid-gap acts as a donor, and one that is negative as an acceptor, while a neutral one may still be a deep trap. There two charges are given where a level lies within 0.1 eV, and a neutral defect's spread carrier counts as given up. The screening length is 2π times the in-plane polarisability. One-electron levels are Kohn–Sham eigenvalues above that method's valence band, aligned by the far atoms with no charge correction. They're among the ten bands on either side of the last filled one, less those that spread over the cell. Without spin or spin–orbit coupling each holds two electrons. HSE06's solid reservoirs have r²SCAN+rVV10's cells, which are scaled to its own minimum unless they hold layers, chains or molecules. In a limit that is rich in one of the host's elements, the monolayer sets the other's, and no further compound is considered. A method in which the monolayer is unstable against its elements has no such limits. Heights count from the bent sheet, and nearest atoms are in Å from the defect's middle, with z along the normal. Moments are Hirshfeld's. A small v is a vacancy.", "notes": ["In HSE06 and r²SCAN+rVV10 neutral Ti_i is metastable, since the same atoms are lower as another defect, which is described at the end. No barrier between them was calculated, and no other neutral value is of that form.", "Ti_i(0) is counted, in r²SCAN+rVV10 and the runs that start from it, with a net spin of 0 μB and another shape. There: One In lies 0.47 Å from the sheet's middle plane, with 4 In at 2.76, 3.01, 3.12 and 3.29 Å, 1 Ti at 2.81 Å and 2 Se at 2.82 and 2.93 Å. One In lies 0.74 Å inwards and 0.86 Å sideways from a site of In, with 2 Se at 2.67 and 2.70 Å, 1 Ti at 2.81 Å and 1 In at 3.01 Å. From it, that site's other neighbours are 1 Se at 3.60 Å. One Ti lies 0.70 Å outwards and 0.31 Å sideways from a site of In, with 3 Se at 2.40 and 2.46 (×2) Å and 2 In at 2.81 Å. Those two sites are 2.78 Å apart, one above the other. Of the host's atoms, these have drawn apart: In–Se from 2.64 to 4.17 Å. The sheet bends by 0.2 Å across the cell.", "In HSE06 the level to the charge -2 lies well inside the conduction band, and isn't listed.", "This interstitial is highly metastable, and pushes one of the host's atoms off its site at only some charges. Each form is the lowest that stayed inside the sheet, so its levels and its stable and mid-gap charges may join different centres, and depend on which forms count."], "host_values": {"lattice_constants_Å": {"HSE06": [4.039], "r²SCAN+rVV10": [4.007], "rev-vdW-DF2": [4.049]}, "bonds_in_HSE06_Å": {"In–Se": [2.65], "In–In": [2.8]}, "band_gap_eV": {"HSE06": 2.27, "screened hybrid": 3.18, "r²SCAN+rVV10": 2.07, "rev-vdW-DF2": 1.46, "r²SCAN+rVV10 with spin–orbit coupling": 2.05, "G₀W₀ from r²SCAN, on HSE06's structure": 3.02}, "valence_band_from_the_vacuum_eV": {"HSE06": -6.43, "screened hybrid": -6.95, "r²SCAN+rVV10": -6.27, "rev-vdW-DF2": -6.16, "r²SCAN+rVV10 with spin–orbit coupling": -6.24}, "static_screening_length_in_r²SCAN+rVV10_Å": 40.1, "carriers_trapped_by_the_perfect_sheet": {"about": "In the same cells and methods, the sheet with no defect was searched for a pair of holes or of electrons that traps itself, from joined atoms and broken bonds, and in HSE06 for a single carrier, from a few distortions. A positive depth means that they are lower trapped than in the band, and a negative one that the state is metastable. No barrier to trapping was calculated, and none of this was checked against a measurement.", "states": [{"carriers": "a hole", "structure_in_HSE06": "No bond is made or broken. The largest moment is 0.09 μB, on Se.", "transition": "(+1/0)", "above_the_valence_band_eV": {"HSE06": -0.24, "screened hybrid": 0.2}}, {"carriers": "two holes", "structure_in_HSE06": "One In lies 1.09 Å outwards from a site of In, with 3 Se at 2.52 Å. One In lies 1.09 Å outwards from a site of In, with 3 Se at 2.52 Å. Those two sites are 2.80 Å apart, one above the other.", "transition": "(+2/0)", "above_the_valence_band_eV": {"HSE06": -0.41, "screened hybrid": -0.05, "r²SCAN+rVV10": -0.74}}]}, "formation_energy_eV_per_formula_unit": {"HSE06": -1.29, "r²SCAN+rVV10": -1.2, "rev-vdW-DF2": -0.89}}, "formation_energy_when_neutral_eV": {"caution": "Some of these results are doubtful; see the notes after them.", "from hcp Ti": {"HSE06": 1.83, "r²SCAN+rVV10": 2.02, "rev-vdW-DF2": 1.72}, "notes_on_the_results": {"caution": ["At the charge 0, r²SCAN+rVV10 has another shape or spin than HSE06, and rev-vdW-DF2 starts from that. At the charge 0 the same atoms were 1.5 eV lower as another defect, in HSE06, which isn't counted."]}}, "energy_released_as_the_free_neutral_atom_joins_the_sheet_eV": {"HSE06": 2.26, "r²SCAN+rVV10": 2.85, "rev-vdW-DF2": 3.68}, "charge_with_the_Fermi_level_at_mid_gap": {"HSE06": "+1", "screened hybrid": "+1", "r²SCAN+rVV10": "+1 or 0", "rev-vdW-DF2": "0"}, "charges_stable_within_the_gap": {"HSE06": [2, 1, 0, -1], "screened hybrid": [2, 1, 0, -1]}, "charge_transition_levels": [{"transition": "(+2/+1)", "from_the_vacuum_eV": {"HSE06": -6.08, "screened hybrid": -6.16, "r²SCAN+rVV10": -6.22, "rev-vdW-DF2": -6.29, "r²SCAN+rVV10 with spin–orbit coupling": -6.22}, "above_the_valence_band_eV": {"HSE06": 0.35, "screened hybrid": 0.79, "r²SCAN+rVV10": 0.04, "rev-vdW-DF2": -0.13, "r²SCAN+rVV10 with spin–orbit coupling": 0.02}, "below_the_conduction_band_eV": {"HSE06": 1.92, "screened hybrid": 2.39, "r²SCAN+rVV10": 2.03, "rev-vdW-DF2": 1.6, "r²SCAN+rVV10 with spin–orbit coupling": 2.03}}, {"transition": "(+1/0)", "caution": "Some of these results are doubtful; see the notes after them.", "from_the_vacuum_eV": {"HSE06": -5.13, "screened hybrid": -5.2, "r²SCAN+rVV10": -5.27, "rev-vdW-DF2": -5.81, "r²SCAN+rVV10 with spin–orbit coupling": -5.27}, "above_the_valence_band_eV": {"HSE06": 1.31, "screened hybrid": 1.75, "r²SCAN+rVV10": 1.0, "rev-vdW-DF2": 0.35, "r²SCAN+rVV10 with spin–orbit coupling": 0.97}, "below_the_conduction_band_eV": {"HSE06": 0.96, "screened hybrid": 1.43, "r²SCAN+rVV10": 1.07, "rev-vdW-DF2": 1.11, "r²SCAN+rVV10 with spin–orbit coupling": 1.08}, "notes_on_the_results": {"caution": ["At the charge 0, r²SCAN+rVV10 has another shape or spin than HSE06, and rev-vdW-DF2 starts from that. At the charge 0 the same atoms were 1.5 eV lower as another defect, in HSE06, which isn't counted."]}}, {"transition": "(0/-1)", "caution": "Some of these results are doubtful; see the notes after them.", "from_the_vacuum_eV": {"HSE06": -4.41, "screened hybrid": -4.45, "r²SCAN+rVV10": -4.43, "rev-vdW-DF2": -4.47, "r²SCAN+rVV10 with spin–orbit coupling": -4.43}, "above_the_valence_band_eV": {"HSE06": 2.03, "screened hybrid": 2.5, "r²SCAN+rVV10": 1.84, "rev-vdW-DF2": 1.69, "r²SCAN+rVV10 with spin–orbit coupling": 1.81}, "below_the_conduction_band_eV": {"HSE06": 0.24, "screened hybrid": 0.68, "r²SCAN+rVV10": 0.23, "rev-vdW-DF2": -0.22, "r²SCAN+rVV10 with spin–orbit coupling": 0.24}, "notes_on_the_results": {"caution": ["At the charge 0, r²SCAN+rVV10 has another shape or spin than HSE06, and rev-vdW-DF2 starts from that. At the charge 0 the same atoms were 1.5 eV lower as another defect, in HSE06, which isn't counted. At the charge -1 the same atoms were 0.3 eV lower as another defect, in HSE06, which isn't counted."]}}], "agreement_of_the_methods": "HSE06, r²SCAN+rVV10 and rev-vdW-DF2 agree on the sign of the formation energy from the elements, and span 0.30 eV, or 15% of the largest. HSE06, screened hybrid, r²SCAN+rVV10 and rev-vdW-DF2 disagree on its charge at mid-gap, though a level lies close to there. From the vacuum, the 4 functionals' (+2/+1) levels span 0.21 eV, or 9% of HSE06's gap. From the vacuum, the 4 functionals' (+1/0) levels span 0.68 eV, or 30% of HSE06's gap. From the vacuum, the 4 functionals' (0/-1) levels span 0.06 eV, or 3% of HSE06's gap.", "states": [{"charge": 2, "method": "HSE06", "net_spin_μB": 2, "structure": "One Ti lies 0.09 Å from the sheet's middle plane, in line with a site of Se along the normal, with 2 Se at 2.48 and 2.61 Å and 6 In at 2.94 (×3) and 3.00 (×3) Å.", "largest_moments_μB": ["Ti 1.64", "Se 0.07"], "Bader_charges_e": ["Ti +1.08"], "one_electron_levels_in_the_gap_eV": {"HSE06": ["1.59: up, empty, 52% on In, 25% on Se, 22% on Ti", "1.96 (×2): up, empty, 47% on Ti, 28% on Se, 25% on In", "2.07: up, empty, 57% on Se, 42% on In", "1.88: down, empty, 55% on In, 27% on Se, 17% on Ti", "2.08: down, empty, 55% on Se, 44% on In"], "r²SCAN+rVV10 with spin–orbit coupling": ["0.12 (×2): filled", "1.11: empty", "1.24: empty", "1.29: empty", "1.49: empty", "1.63: empty", "1.67: empty", "1.82 (×2): empty", "1.84: empty", "1.89: empty"]}, "charge_correction_eV": 2.72, "nearest_atoms": ["Ti 0.00 0.00 0.10", "Se 0.00 0.00 2.58", "Se 0.00 0.00 -2.51", "In 2.24 1.30 1.49", "In 0.00 -2.59 1.49", "In -2.25 1.30 1.49", "In 2.20 1.27 -1.49", "In 0.00 -2.54 -1.49", "In -2.20 1.27 -1.49"]}, {"charge": 1, "method": "HSE06", "net_spin_μB": 3, "structure": "One Ti lies 0.05 Å from the sheet's middle plane, in line with a site of Se along the normal, with 2 Se at 2.43 and 2.47 Å and 6 In at 2.97 (×3) and 3.02 (×3) Å.", "largest_moments_μB": ["Ti 1.84", "In 0.13", "In 0.13", "In 0.13", "In 0.13", "In 0.13", "In 0.13"], "Bader_charges_e": ["Ti +0.94"], "one_electron_levels_in_the_gap_eV": {"HSE06": ["0.51 (×2): up, filled, 65% on Ti, 20% on In, 15% on Se", "1.02: up, filled, 50% on In, 26% on Se, 24% on Ti", "2.09: down, empty, 58% on In, 27% on Se, 15% on Ti"], "r²SCAN+rVV10 with spin–orbit coupling": ["0.70 (×2): filled", "0.86: filled", "1.70: empty", "1.85: empty", "1.91: empty"]}, "charge_correction_eV": 0.69, "nearest_atoms": ["Ti 0.00 0.00 0.06", "Se 0.00 0.00 2.49", "Se 0.00 0.00 -2.41", "In 2.29 1.32 1.43", "In 0.00 -2.64 1.42", "In -2.29 1.32 1.43", "In 2.28 1.32 -1.41", "In -2.28 1.32 -1.41", "In 0.00 -2.64 -1.41"], "next_states_found": [{"higher_by_eV": {"HSE06": 0.01}, "net_spin_μB": 3, "structure": "One Ti lies in the sheet's middle plane, in line with a site of Se along the normal, with 2 Se at 2.76 Å and 6 In at 2.85 (×4) and 2.91 (×2) Å."}, {"higher_by_eV": {"HSE06": 0.02}, "net_spin_μB": 3, "structure": "One Ti lies in the sheet's middle plane, with 2 Se at 2.58 Å and 6 In at 2.76 (×2) and 3.05 (×4) Å."}]}, {"charge": 0, "method": "HSE06", "net_spin_μB": 2, "structure": "One In lies 1.12 Å from the sheet's middle plane, in a hollow, with 1 Se at 2.62 Å, 3 In at 2.76, 2.99 and 3.37 Å and 1 Ti at 2.80 Å. One Ti lies 0.61 Å outwards and 0.58 Å sideways from a site of In, with 3 Se at 2.49, 2.56 and 2.58 Å and 2 In at 2.80 and 3.06 Å. Of the host's atoms, these have drawn apart: In–Se from 2.65 to 4.63 Å. The sheet bends by 0.2 Å across the cell.", "largest_moments_μB": ["Ti 1.47", "In 0.14", "In 0.06"], "Bader_charges_e": ["In +0.30", "Ti +1.33"], "one_electron_levels_in_the_gap_eV": {"HSE06": ["0.00: up, filled, 65% on Se, 33% on In", "0.26: up, filled, 37% on In, 32% on Se, 30% on Ti", "0.33: up, filled, 38% on Ti, 37% on Se, 25% on In", "0.84: up, filled, 41% on Ti, 30% on In, 29% on Se", "0.01: down, filled, 66% on Se, 34% on In", "0.46: down, filled, 54% on In, 42% on Se", "2.21: down, empty, 55% on In, 28% on Se, 17% on Ti"], "r²SCAN+rVV10 with spin–orbit coupling": ["0.49 (×2): filled", "0.91 (×2): filled", "1.69 (×2): empty", "1.99 (×2): empty"]}, "nearest_atoms": ["In -1.31 -0.05 1.22", "Ti 1.31 0.05 2.18", "In 0.84 0.20 -0.84", "Se 3.28 -1.20 3.04", "Se -0.49 -1.36 3.34", "Se 0.68 2.50 2.68", "In -3.99 0.56 0.99", "In -1.11 -3.38 1.72", "Se -1.28 -0.89 -2.31", "Se -3.47 2.60 2.61", "In 4.95 0.15 1.49", "In -1.35 3.67 1.40", "In -3.58 0.30 -1.75", "In 2.85 -3.40 1.60", "In 2.77 3.66 1.49", "In -1.28 -3.24 -1.11"], "next_states_found": [{"higher_by_eV": {"HSE06": 0.15}, "net_spin_μB": 2, "structure": "One Ti lies 0.07 Å from the sheet's middle plane, in a hollow, with 2 Se at 2.72 and 2.78 Å and 6 In at 2.73, 2.75, 3.00 (×2), 3.04 and 3.09 Å. Of the host's atoms, these have drawn apart: In–In from 2.80 to 3.38 Å. The sheet bends by 0.1 Å across the cell."}, {"higher_by_eV": {"HSE06": 0.16}, "net_spin_μB": 2, "structure": "One Ti lies 0.36 Å from the sheet's middle plane, in line with a site of Se along the normal, with 2 Se at 2.43 and 2.57 Å and 6 In at 2.70, 2.96 (×2), 3.13 (×2) and 3.34 Å. Of the host's atoms, these have drawn apart: In–Se from 2.65 to 3.30 Å. The sheet bends by 0.2 Å across the cell."}]}, {"charge": -1, "method": "HSE06", "net_spin_μB": 1, "structure": "One In lies 0.37 Å from the sheet's middle plane, in a hollow, with 4 In at 2.76, 2.97, 3.27 and 3.38 Å, 2 Se at 2.78 and 3.04 Å and 1 Ti at 2.84 Å. One In lies 0.84 Å inwards and 1.00 Å sideways from a site of In, with 2 Se at 2.73 and 2.76 Å, 1 Ti at 2.82 Å and 2 In at 2.97 and 3.39 Å. From it, that site's other neighbours are 1 Se at 3.89 Å. One Ti lies 0.75 Å outwards and 0.34 Å sideways from a site of In, with 3 Se at 2.43, 2.52 and 2.59 Å and 2 In at 2.82 and 2.84 Å. Those two sites are 2.80 Å apart, one above the other. Of the host's atoms, these have drawn apart: In–Se from 2.65 to 4.01 Å. The sheet bends by 0.2 Å across the cell.", "largest_moments_μB": ["Ti 1.00"], "Bader_charges_e": ["In +0.21", "In +0.32", "Ti +1.42"], "one_electron_levels_in_the_gap_eV": {"HSE06": ["0.02: up, filled, 65% on Se, 33% on In", "0.07: up, filled, 65% on Se, 34% on In", "0.53: up, filled, 44% on Se, 30% on Ti, 27% on In", "0.82: up, filled, 37% on Se, 37% on Ti, 25% on In", "1.16: up, filled, 54% on In, 26% on Se, 19% on Ti", "0.03: down, filled, 67% on Se, 32% on In", "0.08: down, filled, 66% on Se, 34% on In", "0.69: down, filled, 55% on Se, 41% on In", "1.28: down, filled, 61% on In, 27% on Se, 11% on Ti"], "r²SCAN+rVV10 with spin–orbit coupling": ["0.02 (×2): filled", "0.06 (×2): filled", "0.62: filled", "0.67: filled", "1.05: filled", "1.19: filled", "1.36: filled"]}, "charge_correction_eV": 0.67, "nearest_atoms": ["In -1.66 -0.42 0.44", "In 1.05 0.45 -0.44", "Ti 0.47 -0.05 2.28", "Se 0.21 2.20 -2.40", "Se -1.28 -1.39 3.30", "Se 2.13 -1.08 -2.42", "Se 2.56 -1.28 3.00", "Se -2.08 -1.00 -2.24", "Se 0.12 2.45 2.82", "In -4.26 0.20 1.13", "In -1.78 -3.44 1.71", "In -1.95 -3.38 -1.17", "In 4.28 -0.01 -1.35", "In 2.17 3.58 -1.33", "In -4.43 0.17 -1.68", "In 4.25 0.02 1.45", "In 2.14 3.49 1.47", "In 2.21 -3.49 1.58", "In -1.88 3.41 -1.39", "In 2.16 -3.40 -1.21", "In -1.92 3.44 1.43"], "next_states_found": [{"higher_by_eV": {"HSE06": 0.66}, "net_spin_μB": 1, "structure": "One Ti lies 0.05 Å from the sheet's middle plane, in a hollow, with 6 In at 2.75 (×4) and 3.10 (×2) Å and 2 Se at 2.82 and 2.84 Å. The sheet bends by 0.3 Å across the cell."}]}], "lowest_neutral_shapes_of_the_search": [{"method": "r²SCAN+rVV10, roughly, in the small cell", "above_the_lowest_eV": 0.0, "net_spin_μB": 0, "structure": "One In lies 0.50 Å from the sheet's middle plane, in a hollow, with 4 In at 2.74, 2.98, 3.07 and 3.22 Å, 1 Ti at 2.79 Å and 2 Se at 2.85 and 2.92 Å. One In lies 0.71 Å inwards and 0.84 Å sideways from a site of In, with 2 Se at 2.67 and 2.71 Å, 1 Ti at 2.85 Å and 1 In at 2.98 Å. From it, that site's other neighbours are 1 Se at 3.43 Å. One Ti lies 0.72 Å outwards and 0.37 Å sideways from a site of In, with 3 Se at 2.41 and 2.45 (×2) Å and 2 In at 2.79 and 2.85 Å. Those two sites are 2.78 Å apart, one above the other. Of the host's atoms, these have drawn apart: In–Se from 2.64 to 4.16 Å. The sheet bends by 0.1 Å across the cell."}, {"method": "r²SCAN+rVV10, roughly, in the small cell", "above_the_lowest_eV": 0.14, "net_spin_μB": 4, "structure": "One Ti lies in the sheet's middle plane, in line with a site of Se along the normal, with 6 In at 2.80 (×5) and 2.82 Å and 2 Se at 2.81 Å."}, {"method": "r²SCAN+rVV10, roughly, in the small cell", "above_the_lowest_eV": 0.14, "net_spin_μB": 2, "structure": "One Ti lies in the sheet's middle plane, in a hollow, with 6 In at 2.71 (×2), 2.87, 2.90 and 3.00 (×2) Å and 2 Se at 2.83 Å. Of the host's atoms, these have drawn apart: In–In from 2.78 to 3.36 Å."}, {"method": "r²SCAN+rVV10, roughly, in the small cell", "above_the_lowest_eV": 0.16, "net_spin_μB": 2, "structure": "One Ti lies in the sheet's middle plane, in a hollow, with 6 In at 2.72 (×2), 2.91 (×2) and 2.97 (×2) Å and 2 Se at 2.91 Å. Of the host's atoms, these have drawn apart: In–In from 2.78 to 3.48 Å."}], "the_same_neutral_atoms_as_another_defect": {"lower_by_eV": {"HSE06": 1.49, "r²SCAN+rVV10": 1.15}, "method": "HSE06", "net_spin_μB": 2, "structure": "One In lies 2.05 Å beyond the sheet's outer plane of atoms, in a hollow, with 3 Se at 3.08 (×2) and 3.11 Å and 1 Ti at 3.81 Å. One Ti lies 0.34 Å outwards and 0.05 Å sideways from a site of In, with 3 Se at 2.57 and 2.60 (×2) Å and 1 In at 2.89 Å."}, "run_times": ["r²SCAN+rVV10 single point in our DFT code (36 atoms): 12 s on 4 vCPUs (AMD EPYC).", "r²SCAN+rVV10 rough relaxations of the search, up to eight in turn, in our DFT code, 24 runs (37 atoms): 60 to 2,788 s each on 4 vCPUs (AMD EPYC, Intel Xeon).", "relaxations with a learned potential, and not DFT (37 atoms): 13 s on one shared H100.", "relaxations with the learned potential PET-MAD, and not DFT (37 atoms): 78 s on 16 vCPUs (Intel Xeon).", "r²SCAN+rVV10 single point in our DFT code, 7 runs (144 to 145 atoms): 79 to 738 s each on 16 vCPUs (AMD EPYC, Intel Xeon).", "r²SCAN+rVV10 relaxation in our DFT code, 12 runs (145 atoms): 314 to 1,384 s each on 16 vCPUs (AMD EPYC, AMD EPYC 9755, Intel Xeon).", "r²SCAN+rVV10 relaxation in our DFT code, in which at least one calculation stopped for want of memory, 3 runs (145 atoms): 305 to 1,257 s each on 16 vCPUs (AMD EPYC, Intel Xeon).", "r²SCAN+rVV10 relaxation in our DFT code, 3 runs (145 atoms): 200 to 224 s each on 60 vCPUs (Intel Xeon).", "HSE06 single point in our DFT code (144 atoms): 15 s on one H200.", "HSE06 relaxation in our DFT code, 7 runs (145 atoms): 911 to 3,518 s each on 16 vCPUs (AMD EPYC, Intel Xeon).", "HSE06 relaxation in our DFT code, in which at least one calculation stopped for want of memory, 2 runs (145 atoms): 1,166 to 2,851 s each on 16 vCPUs (AMD EPYC, Intel Xeon).", "HSE06 relaxation in our DFT code, 19 runs (145 atoms): 21 to 91 s each on one H100.", "r²SCAN+rVV10 search for a lower electronic state in our DFT code, 6 runs (145 atoms): 402 to 1,899 s each on 16 vCPUs (AMD EPYC, Intel Xeon).", "HSE06 search for a lower electronic state in our DFT code, 7 runs (145 atoms): 63 to 138 s each on one H100.", "screened hybrid single point in our DFT code (144 atoms): 53 s on one H200.", "screened hybrid single point with a search for a lower electronic state in our DFT code, 5 runs (145 atoms): 225 to 325 s each on one H100.", "rev-vdW-DF2 single point in our DFT code (144 atoms): 48 s on 16 vCPUs (AMD EPYC).", "rev-vdW-DF2 relaxation with a search for a lower electronic state in our DFT code, 5 runs (145 atoms): 306 to 473 s each on 16 vCPUs (AMD EPYC, Intel Xeon).", "r²SCAN+rVV10 spin–orbit single point in our DFT code (144 atoms): 18 s on one H200.", "r²SCAN+rVV10 spin–orbit single point with a search for a lower electronic state in our DFT code, 5 runs (145 atoms): 31 to 80 s each on one H100.", "r²SCAN+rVV10 search for a lower electronic state in our DFT code, in which at least one calculation stopped for want of memory (145 atoms): 305 s on 16 vCPUs (AMD EPYC).", "r²SCAN+rVV10 search for a lower electronic state in our DFT code (145 atoms): 29 s on one H100."]}